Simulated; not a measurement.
{"formula": "YZr6Sn4", "space_group": "R-3m", "property": "Mössbauer parameters", "of": {"nucleus": "119Sn"}, "method": {"name": "r²SCAN", "program": "dft", "known_error": "In our tests its isomer shifts missed 27 measured ones by 0.12 mm/s on average, and its splittings were typically a quarter off, and too large for tin(II)."}, "notes": ["The parameters are for atoms at rest. Velocities are for the γ ray of 23.87 keV. The splitting has the sign of eQVzz, for the excited level's tabulated quadrupole moment Q of −132 mb (Stone, IAEA, INDC(NDS)-0833, 2021). A site's number counts its element's sites in the structure's order.", "The isomer shift is against CaSnO₃ or SnO₂, from the density at the nucleus by a straight line that is fitted to the measured shifts of 27 sites. How well it ranks similar crystals hasn't been tested.", "Spin–orbit coupling is left out, which can move the gradients at and beside Sn. In our tests it moved some heavy elements' by next to nothing, and Bi's in Bi₂Se₃ by over half."], "structure": {"cell": {"a": 6.119, "c": 23.942}, "sites": [["Y", "3a", 0, 0, 0], ["Zr", "18h", 0.1659, 0.8341, 0.4382], ["Sn", "6c", 0, 0, 0.1241], ["Sn", "6c", 0, 0, 0.3329]], "relaxed_in": "r²SCAN", "starting_structure": "a calculated one from the Open Quantum Materials Database"}, "values": {"sites": {"Sn1": {"isomer_shift_mm_per_s": 1.62, "quadrupole_splitting_mm_per_s": -0.08, "Vzz_1e21_V_per_m2": 0.92, "asymmetry": 0, "Vzz_axis": "along c (towards a neighbouring Y)"}, "Sn2": {"isomer_shift_mm_per_s": 1.83, "quadrupole_splitting_mm_per_s": 1.46, "Vzz_1e21_V_per_m2": -17.7, "asymmetry": 0, "Vzz_axis": "along c"}}, "mean_isomer_shift_mm_per_s": 1.72}, "ground_state": {"method": "r²SCAN", "program": "dft", "energy_above_hull_meV_per_atom": 82, "magnetic_order": "none"}, "notes_on_the_results": {"notes": ["At Sn1, a coarser mesh of k-points changes the quadrupole splitting by 0.01 mm/s.", "By Löwdin's projections, Sn1's valence shell holds 1.30 s and 3.25 p electrons, of which the p orbital along the axis of Vzz holds 1.07 electrons, and the two across it 1.09 each on average; Sn2's valence shell holds 1.40 s and 3.07 p electrons, of which the p orbital along the axis of Vzz holds 1.11 electrons, and the two across it 0.98 each on average. These counts move charge from anions to cations, so they compare only between sites with like neighbours, and to about 0.03 electron. In our tests an imbalance of under 0.2 electron followed the gradient poorly. In a few test crystals an s electron was worth about +3.6 mm/s of shift, and a p electron −0.4."]}, "run_times": {"this_property": ["r²SCAN single point with electric field gradients (11 atoms, 864 k-points): 12 s on 16 vCPUs (Intel Xeon).", "r²SCAN single point with electric field gradients (11 atoms, 320 k-points): 14 s on 4 vCPUs (AMD EPYC).", "r²SCAN single point (11 atoms, 320 k-points): 21 s on 4 vCPUs (AMD EPYC).", "Together these used 5.5 vCPU-minutes."]}}